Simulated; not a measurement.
{"material": "amorphous Si₅₅Ge₁₉Nb₁₅Ga₁₁ oxide", "family": "optical oxide films and glasses", "design": {"base": "Si", "second": "Ge", "second_percent": 19, "third": "Nb", "third_percent": 15, "fourth": "Ga", "fourth_percent": 11}, "nominal_atomic_percent": {"Ga": 3.64, "Ge": 6.29, "Nb": 4.97, "O": 66.89, "Si": 18.21}, "method": "One cell of this glass, which learned potentials quenched from the melt and DFT then relaxed. One cell's values scatter about the glass's. Springs kept the hot anions from pairing. So fast a quench leaves more disorder than a real glass has, and the composition may really crystallise or unmix. VASP then calculated the cells in r²SCAN+rVV10 at one k-point, without spin. A cell counts as relaxed if no force is over 0.15 eV/Å. A learned potential proposes how the ions follow a strain or a field, and directions in which it slides are pinned. That can leave one cell's modulus a fifth too high. The moduli are Voigt's averages, an upper bound. Neighbours are counted within 1.32 times the cation's usual distance to its three nearest anions, and their means are over the cations. The mean bond length averages each kind of bond's median. The formation energy is from the elements' crystals and molecules, whose runs had their own cutoff and k-meshes, with no correction. The electrons' responses are plain r²SCAN's. The spectrum is of independent electrons on a finer mesh, with the empty bands raised by HSE06's shift. Tauc's line is fitted where α is 30,000 to 200,000 per cm, and no gap is given where it ends well below the cells' lowest transitions. The index is at 633 nm, from ε∞ in a finite field, with that spectrum's dispersion.", "check_against_measurements": {"summary": "Against measurements on dense films and bulk glasses of oxides and oxynitrides, this method's mean error, and its root-mean-square error in a change, were: density 1% low and 5% (45 cases); Young's modulus 18% low and 21% (29 cases); index 1% high and 3% (34 cases); dielectric constant κ 3% low and 37% (76 cases); Tauc gap 13% low and 23% (31 cases, and 1 with no value). Over amorphous materials of all sorts, they were 1% high and 2% for 50 bond lengths, and 1% high and 13% for 53 coordination numbers. No formation energy or thermal conductivity was compared.", "properties": {"density": {"bar": "met", "least_change_taken_as_resolved": "12%"}, "Young's modulus": {"bar": "missed, with an error in a change of 21% (23% among films), against a bar of 11% and 64% for predicting no change", "least_change_taken_as_resolved": "26%"}, "refractive index": {"bar": "missed, with an error in a change of 4.1% among films, against a bar of 3.5% and 19% for predicting no change", "least_change_taken_as_resolved": "7%"}, "dielectric constant κ": {"bar": "missed, with an error in a change of 37% (45% among films), against a bar of 15% and 90% for predicting no change", "least_change_taken_as_resolved": "57%"}, "Tauc gap": {"bar": "missed, with an error in a change of 23%, against a bar of 9% and 39% for predicting no change", "least_change_taken_as_resolved": "26%"}, "mean bond length": {"bar": "missed, with an error in a change of 2.7% among films, against a bar of 2% and 22% for predicting no change", "least_change_taken_as_resolved": "4%"}, "mean coordination number": {"bar": "missed, with an error in a change of 13% (15% among films), against a bar of 10% and 69% for predicting no change", "least_change_taken_as_resolved": "17%"}}}, "atoms_in_the_cell": {"Ga": 3, "Ge": 6, "Nb": 5, "O": 65, "Si": 18}, "density_g_per_cm3": 2.997, "youngs_modulus_gpa": 62.29, "mean_coordination": 4.156, "mean_bond_length_angstrom": 1.715, "formation_energy_ev_per_atom": -2.622, "bulk_modulus_gpa": 37.543, "shear_modulus_gpa": 25.456, "failures": [], "structure_from_the_learned_potential": {"cubic_cell_side_angstrom": 11.417, "positions_angstrom": {"Ga": [[5.574, 4.308, 1.431], [11.016, 2.919, 3.536], [9.375, 4.63, 8.283]], "Ge": [[10.767, 0.043, 4.967], [0.546, 10.274, 2.399], [11.311, 0.109, 10.772], [2.395, 3.754, 4.544], [1.681, 6.546, 7.189], [10.039, 6.619, 2.166]], "Nb": [[3.302, 1.506, 10.6], [1.099, 3.796, 9.148], [0.31, 6.901, 10.061], [4.93, 8.693, 10.481], [9.894, 8.984, 11.194]], "O": [[1.434, 3.067, 5.814], [5.523, 1.584, 7.488], [1.929, 4.939, 7.875], [8.216, 5.62, 7.44], [11.072, 10.102, 3.879], [4.538, 10.662, 6.77], [0.395, 6.534, 6.007], [7.131, 5.889, 5.026], [1.766, 9.075, 2.3], [2.765, 6.812, 1.487], [0.685, 0.474, 6.04], [3.805, 0.309, 9.143], [0.498, 8.184, 11.28], [6.871, 3.625, 0.338], [2.984, 1.689, 1.073], [4.087, 3.564, 4.628], [1.313, 0.381, 2.618], [5.352, 2.778, 2.419], [4.344, 8.651, 2.652], [7.563, 1.985, 9.846], [5.855, 10.339, 10.753], [10.884, 4.444, 4.508], [3.225, 7.092, 6.643], [5.896, 1.735, 4.866], [1.513, 0.617, 10.597], [5.967, 5.589, 2.625], [7.123, 0.854, 0.701], [9.557, 10.771, 5.984], [9.52, 2.88, 8.434], [10.632, 3.198, 1.807], [5.107, 1.901, 10.832], [4.586, 7.973, 8.733], [7.931, 1.441, 6.345], [1.808, 5.722, 10.601], [4.034, 4.718, 0.496], [10.96, 5.236, 8.939], [5.533, 8.312, 6.294], [10.65, 5.663, 0.749], [10.067, 1.293, 10.507], [1.506, 4.53, 1.396], [0.182, 3.536, 10.795], [9.807, 7.493, 10.071], [8.887, 0.248, 8.388], [1.947, 5.397, 4.315], [8.3, 9.959, 11.393], [0.792, 2.269, 8.108], [10.757, 10.125, 9.896], [10.233, 1.451, 4.143], [7.129, 10.365, 6.764], [5.752, 10.068, 4.432], [1.107, 7.582, 8.504], [5.884, 7.532, 11.287], [9.78, 8.208, 1.531], [6.685, 3.723, 6.476], [1.642, 2.751, 3.252], [8.589, 5.974, 2.833], [3.67, 1.173, 3.595], [2.988, 1.337, 6.922], [10.999, 10.599, 0.936], [5.588, 5.947, 7.236], [6.843, 7.926, 3.394], [2.759, 3.087, 9.813], [6.449, 10.058, 1.91], [11.278, 6.791, 3.387], [3.406, 8.963, 0.18]], "Si": [[0.009, 4.19, 0.863], [2.639, 5.437, 0.654], [2.465, 1.459, 2.566], [6.695, 2.144, 11.202], [6.94, 10.684, 0.518], [6.905, 5.316, 6.512], [5.835, 9.144, 3.092], [9.018, 1.599, 9.287], [4.836, 2.314, 3.82], [7.101, 6.321, 3.448], [8.373, 11.396, 6.874], [4.725, 7.31, 7.255], [1.459, 1.717, 6.696], [5.761, 9.882, 6.036], [6.49, 2.152, 6.306], [4.246, 0.593, 7.605], [3.082, 8.373, 1.678], [0.356, 5.78, 4.55]]}}, "structure_relaxed_by_dft": {"cubic_cell_side_angstrom": 11.373, "positions_angstrom": {"Ga": [[5.557, 4.298, 1.439], [10.954, 2.903, 3.549], [9.355, 4.591, 8.234]], "Ge": [[10.724, 0.001, 4.972], [0.516, 10.206, 2.393], [11.277, 0.126, 10.719], [2.375, 3.73, 4.55], [1.64, 6.528, 7.153], [9.991, 6.612, 2.122]], "Nb": [[3.323, 1.493, 10.575], [1.126, 3.759, 9.119], [0.284, 6.837, 10.04], [4.884, 8.736, 10.424], [9.871, 8.96, 11.119]], "O": [[1.378, 3.007, 5.776], [5.526, 1.563, 7.479], [1.884, 4.897, 7.798], [8.187, 5.606, 7.418], [10.993, 10.02, 3.868], [4.507, 10.607, 6.743], [0.353, 6.557, 5.971], [7.119, 5.885, 5.007], [1.749, 9.017, 2.311], [2.791, 6.81, 1.417], [0.699, 0.405, 6.045], [3.809, 0.287, 9.12], [0.492, 8.146, 11.24], [6.887, 3.657, 0.357], [2.963, 1.664, 1.081], [4.07, 3.531, 4.634], [1.272, 0.365, 2.642], [5.348, 2.756, 2.424], [4.336, 8.648, 2.626], [7.546, 2.052, 9.782], [5.844, 10.365, 10.689], [10.813, 4.438, 4.517], [3.193, 7.067, 6.614], [5.879, 1.697, 4.862], [1.521, 0.628, 10.538], [5.913, 5.589, 2.637], [7.164, 0.89, 0.683], [9.525, 10.676, 6.003], [9.526, 2.833, 8.345], [10.568, 3.205, 1.817], [5.118, 1.916, 10.816], [4.571, 7.955, 8.695], [7.923, 1.407, 6.331], [1.816, 5.658, 10.538], [4.015, 4.66, 0.493], [10.926, 5.195, 8.919], [5.501, 8.261, 6.238], [10.614, 5.655, 0.699], [10.015, 1.298, 10.482], [1.49, 4.544, 1.417], [0.202, 3.498, 10.764], [9.751, 7.458, 10.023], [8.826, 0.214, 8.397], [1.932, 5.378, 4.336], [8.279, 9.935, 11.324], [0.8, 2.213, 8.102], [10.747, 10.092, 9.826], [10.188, 1.428, 4.177], [7.085, 10.297, 6.764], [5.738, 10.06, 4.408], [1.08, 7.538, 8.49], [5.809, 7.584, 11.283], [9.755, 8.221, 1.529], [6.677, 3.702, 6.437], [1.625, 2.742, 3.236], [8.543, 5.953, 2.783], [3.646, 1.146, 3.596], [2.996, 1.344, 6.892], [10.958, 10.567, 0.916], [5.552, 5.908, 7.208], [6.834, 7.923, 3.366], [2.794, 3.076, 9.772], [6.436, 10.066, 1.893], [11.245, 6.757, 3.331], [3.365, 9.029, 0.171]], "Si": [[0.006, 4.175, 0.861], [2.633, 5.41, 0.636], [2.433, 1.434, 2.572], [6.707, 2.182, 11.16], [6.938, 10.681, 0.499], [6.88, 5.299, 6.485], [5.825, 9.14, 3.066], [8.988, 1.594, 9.243], [4.819, 2.282, 3.82], [7.073, 6.316, 3.433], [8.338, 11.314, 6.876], [4.694, 7.277, 7.221], [1.451, 1.673, 6.681], [5.728, 9.834, 6.006], [6.487, 2.13, 6.291], [4.238, 0.584, 7.581], [3.074, 8.37, 1.65], [0.337, 5.773, 4.529]]}}, "run_times": ["melt and quench on the learned potential PET-MAD-S 1.6 (with VASP's single points, to correct its pressure), 6 runs (96 to 103 atoms): 5,568 to 6,860 s each on 4 vCPUs (AMD EPYC).", "r²SCAN+rVV10 relaxation in VASP, 6 runs (96 to 103 atoms): 470 to 1,512 s each on 16 vCPUs (AMD EPYC, Intel Xeon).", "r²SCAN response to a field in VASP, 4 runs (97 to 103 atoms): 1,507 to 3,662 s each on 16 vCPUs (AMD EPYC, Intel Xeon).", "r²SCAN response to a field in VASP (again, by damped steps, as the Born charges had missed their sum rule), 3 runs (97 to 99 atoms): 2,637 to 4,235 s each on 16 vCPUs (AMD EPYC).", "r²SCAN+rVV10 force constants in VASP, 4 runs (97 to 103 atoms): 986 to 1,638 s each on 16 vCPUs (AMD EPYC).", "r²SCAN+rVV10 elastic constants in VASP, 6 runs (96 to 103 atoms): 1,641 to 2,510 s each on 16 vCPUs (AMD EPYC, Intel Xeon).", "HSE06 levels in VASP, 4 runs (97 to 103 atoms): 176 to 375 s each on 16 vCPUs (AMD EPYC, Intel Xeon).", "r²SCAN optical spectrum in VASP, 4 runs (97 to 103 atoms): 704 to 1,586 s each on 16 vCPUs (AMD EPYC, Intel Xeon)."]}